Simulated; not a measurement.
{"formula": "W3O8", "space_group": "P2/c", "property": "band gap", "method": {"name": "HSE06, without phonons or spin–orbit coupling", "program": "dft", "known_error": "In our one test on a magnet of a 4d or 5d metal HSE06's gap was about 2 eV wider than the measured one, and in 44 magnetic insulators of 3d metals it missed by 0.7 eV on average."}, "notes": ["Whether the gap is direct is judged in the zone of the magnetic cell, which is twice as large as the crystal's primitive cell and folds its bands.", "Spin–orbit coupling, which is left out, may change this gap.", "An atomic sphere holds only a third to three quarters of a 4d or 5d ion's spin.", "The remaining notes are on the crystal's structure and ground state.", "The gap in r²SCAN+U may be too narrow, but a U on Mo or W can also open a gap in a crystal that is really a metal.", "The magnetic orders were compared without spin–orbit coupling, which is strong on W, and can change which is lowest.", "r²SCAN+U can choose the wrong magnetic order, or give one to a crystal that really has none."], "caution": "Some of these results are doubtful; see the notes after them.", "structure": {"cell": {"a": 4.915, "b": 5.794, "c": 10.591, "beta": 117.16}, "sites": [["W", "2e", 0, 0.162, 0.25], ["W", "4g", 0.2499, 0.3222, 0.987], ["O", "4g", 0.0017, 0.0972, 0.8782], ["O", "4g", 0.0228, 0.3928, 0.1054], ["O", "4g", 0.4536, 0.1589, 0.3707], ["O", "4g", 0.4522, 0.392, 0.8894]], "relaxed_in": "r²SCAN+U (U = 3 eV on W)", "starting_structure": "a calculated one from the Materials Project"}, "values": {"band_gap_eV": 1.16, "gap_type": "indirect", "least_direct_gap_eV": 1.2, "band_gap_with_spin_orbit_eV": null, "sizes_of_the_largest_moments_within_atomic_spheres_μB": {"W": 0.83}}, "ground_state": {"method": "r²SCAN+U", "program": "dft", "energy_above_hull_meV_per_atom": 88, "band_gap_eV": 1.53, "band_gap_with_spin_orbit_eV": 1.47, "magnetic_order": "antiferromagnetic"}, "notes_on_the_results": {"notes": ["HSE06 can hold up moments and open a false gap in a compound of a 4d or 5d metal that is really a metal, as many ruthenates and molybdates are.", "HSE06 with spin–orbit coupling isn't set up here for magnets. The change that the coupling makes in r²SCAN+U would leave a gap of 1.10 eV, but what it does to this partly filled shell there needn't hold in HSE06.", "The remaining notes are on the crystal's structure and ground state.", "Another structure of this formula, one from the Materials Project in space group Cmmm, lies 73 meV per atom below the crystal.", "Another structure of this formula, one from the Materials Project in space group Pbam, lies 61 meV per atom below the crystal."]}, "run_times": {"this_property": ["HSE06 single point with band energies, 2 runs (44 atoms, 20 k-points, bands at 9 k-points, spin-polarised): 60 s to 1.7 min each on 32 vCPUs.", "PBEsol+U single point, 2 runs (44 atoms, 6 k-points, spin-polarised): 10 to 16 s each on 4 vCPUs (AMD EPYC).", "PBEsol+U search for the lowest filling of the orbitals (44 atoms, 6 k-points, spin-polarised, light settings): 3.5 min on 4 vCPUs (AMD EPYC).", "Together these used 1.7 vCPU-hours."]}}